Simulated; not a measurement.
{"formula": "InSb2S4F", "space_group": "C2/m", "property": "refractive index and optical absorption", "method": {"name": "r²SCAN+rVV10 by independent particles, moved to HSE06's gap, without excitons, local fields, phonons or spin–orbit coupling", "program": "dft", "known_error": "In our tests on 54 crystals with direct gaps over 1.2 eV, it missed the refractive index measured below the gap by 3% on average, while Abbe numbers were about a quarter too high, and absorption near the edge was often only half the measured."}, "notes": ["Local fields would lower the index and the absorption most for light polarised perpendicular to its layers. In our tests on four layered semiconductors, that index less the one within the layers was 0.2 to 0.6 too high, so a large birefringence may be half the real one, and a small one many times too small or of the wrong sign. If p, d or f levels of Sb form a band edge, spin–orbit coupling mixes them, which can brighten a weak or forbidden transition, though not one that parity forbids, and can shrink the spread between polarisations.", "The onsets share the error of HSE06's gap. In our tests on 150 semiconductors to which it gave 1 to 4 eV, HSE06 missed the measured gap by 0.3 eV on average, and was up to about 1 eV too narrow in ionic ones.", "Coordinates of k are in the reciprocal axes of the conventional cell.", "The remaining notes are on the crystal's structure and ground state.", "The gap in r²SCAN+rVV10 is typically 20 to 30% too narrow, by our tests."], "caution": "Some of these results are doubtful; see the notes after them.", "structure": {"cell": {"a": 19.84, "b": 3.77, "c": 10.92, "beta": 116.94}, "sites": [["In", "4i", 0.164, 0, 0.4598], ["Sb", "4i", 0.1982, 0, 0.0963], ["Sb", "4i", 0.4464, 0, 0.2446], ["S", "4i", 0.0355, 0, 0.2483], ["S", "4i", 0.1844, 0, 0.855], ["S", "4i", 0.2921, 0, 0.6605], ["S", "4i", 0.4075, 0, 0.9952], ["F", "4i", 0.3712, 0, 0.4718]], "relaxed_in": "r²SCAN+rVV10", "starting_structure": "a calculated one from the Open Quantum Materials Database"}, "values": {"refractive_index_at_long_wavelengths": 3.04, "electronic_permittivity": 9.25, "refractive_index_at_589_nm": 3.59, "refractive_index_at_589_nm_by_polarisation": {"at 3° from c": 3.08, "nearly perpendicular to the bc plane": 3.73, "along b": 3.89}, "birefringence_at_long_wavelengths": 0.504, "birefringence_at_589_nm": 0.809, "abbe_number": null, "onset_of_direct_absorption_at_1_per_μm_eV": 1.98, "onset_above_band_gap_eV": 0.09, "onset_of_direct_absorption_at_10_per_μm_eV": 2.54, "direct_absorption_at_589_nm_per_μm": 1.3, "efficiency_of_an_ideal_solar_cell_0.5_μm_thick_by_direct_absorption_percent": 20.1}, "ground_state": {"method": "r²SCAN+rVV10", "program": "dft", "energy_above_hull_meV_per_atom": 52, "magnetic_order": "none"}, "notes_on_the_results": {"notes": ["Every transition is moved up by 0.45 eV, which makes the least direct gap 1.95 eV, as in HSE06. The band gap in HSE06 is 1.89 eV, and without phonons nothing is absorbed between the two.", "The transition across r²SCAN+rVV10's least direct gap, at a point near k = (0.8, 0, −0.51), is weak: its Kane energy 2|p|²/m is 0.61 eV, as a mean over polarisations. The first transition at that point whose mean Kane energy is 1 eV or more lies 0.93 eV higher.", "Some polarisation reaches 1 per μm at 1.95 eV, and at 2.32 eV all of them do, a spread of 0.37 eV. The first polarisation lies at 25° from a and the last at 55° from a, 80° apart.", "Up to 9 eV, the mean ε₂, smoothed, has a peak of 16 at 4.1 eV.", "Light of 589 nm lies above the direct gap, so the index there is the real part of a complex one, which we haven't tested and which can change fast with the wavelength. The mean index rises by 0.6567 from 656 to 486 nm, for an Abbe number of 3.9, which doesn't count, since the crystal absorbs at or near those wavelengths.", "Sunlight (AM1.5G) offers 17.2 mA/cm² above the band gap of 1.89 eV, of which a film 500 nm thick on a mirror, with no reflection at its front, absorbs 13.8 by direct transitions. With only the radiative loss of a perfect absorber with that gap, a film's efficiency would be 20.1%."]}, "run_times": {"this_property": ["HSE06 single point with band energies (16 atoms, 48 k-points, bands at 6 k-points): 51 s on 16 vCPUs (AMD EPYC).", "r²SCAN+rVV10 single point with independent-particle optics (16 atoms, 60 k-points, 68 empty bands): 16 min on 4 vCPUs (AMD EPYC).", "r²SCAN+rVV10 single point with independent-particle optics (16 atoms, 60 k-points, 1 k-point for the optics, 28 empty bands): 17 s on 16 vCPUs (AMD EPYC).", "Together these used 80 vCPU-minutes."]}}